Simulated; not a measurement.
{"formula": "La3Cu2Sn2", "space_group": "Immm", "property": "plasma frequency and Fermi velocity", "method": {"name": "r²SCAN", "program": "The DFT code and BoltzTraP2 26.3.1", "known_error": "In our tests on 28 metals, its plasma frequencies missed the measured ones by 13% in the median and were mostly too high, most of all in the magnets Fe and FeSn, at 1.7 and 2.6 times the measured."}, "notes": ["BoltzTraP2 interpolated the bands from 484 irreducible k-points. The sums over the Fermi surface are at 300 K, without spin–orbit coupling. The plasma frequency is Drude's, unscreened. All electrons are taken to have one mean free path λ, which isn't calculated. Correlations that make electrons heavier are left out.", "These are the figures of the magnetic order that is given, and can change much with that order."], "caution": "The crystal's structure or ground state is in some doubt; see the notes after the results.", "structure": {"cell": {"a": 4.463, "b": 4.538, "c": 19.081}, "sites": [["La", "2a", 0, 0, 0], ["La", "4j", 0.5, 0, 0.3185], ["Cu", "4i", 0, 0, 0.4371], ["Sn", "4j", 0.5, 0, 0.1379]], "relaxed_in": "r²SCAN", "starting_structure": "a calculated one from the Alexandria database"}, "values": {"plasma_frequency_eV": 1.96, "rms_fermi_velocity_1e5_m_per_s": 2.7, "resistivity_times_mean_free_path_1e-16_ohm_m2": 36.1, "lowest_plasma_frequency_eV": 1.39, "highest_plasma_frequency_eV": 2.42, "resistivity_times_mean_free_path_along_best_axis_1e-16_ohm_m2": 25.2, "resistivity_times_mean_free_path_along_worst_axis_1e-16_ohm_m2": 74.4, "spin_polarisation_of_current_percent": 48}, "ground_state": {"method": "r²SCAN", "program": "dft", "energy_above_hull_meV_per_atom": 58, "magnetic_order": "ferromagnetic", "kind_of_order_is_decided_in_this_method": false}, "notes_on_the_results": {"notes": ["The plasma frequency is 2.42 eV along b, 1.94 along a and 1.39 along c, with a root mean square of 1.96.", "The resistivity times λ is 25.2 × 10⁻¹⁶ Ω m² along b, 33.5 along a and 74.4 along c, with a harmonic mean of 36.1.", "The mean plasma frequency is 1.69 eV for the majority spin and 1.00 eV for the minority spin, which add in squares. In these sums the two spins have 0.41 and 0.15 states per eV and atom, with root-mean-square velocities of 2.72 and 2.64 × 10⁵ m/s. With one relaxation time, the current's spin polarisation is 48%, in favour of the majority spin.", "The remaining notes are on the crystal's structure and ground state.", "DFT often gives a metal weak moments that the real one lacks, so this one's may not be real."]}, "run_times": {"this_property": ["r²SCAN single point with band energies, 5 runs (7 atoms, 512 k-points, spin-polarised): from 23 s (bands at 76 k-points) to 42 s (bands at 484 k-points) on 16 vCPUs (AMD EPYC), summing to 3.0 min.", "BoltzTraP2, band interpolation and Boltzmann transport, 3 runs (7 atoms): from 4 s (15 bands, 76 irreducible k-points) to 6 s (16 bands, 484 irreducible k-points) on 4 vCPUs (AMD EPYC), summing to 14 s.", "Together these used 49 vCPU-minutes."]}}